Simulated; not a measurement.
{"title": "Selective deposition: binding and first reactions of Si(nBu)(OH)₃ [butyltrihydroxysilane] on bare W(110)", "notation": "A star marks what is bound to the surface. nBu is butyl and OH is hydroxo.", "series": [{"series": "Selective deposition: Si(nBu)(OH)₃ [butyltrihydroxysilane] on each surface", "what_changes": "the surface"}, {"series": "Selective deposition: each inhibitor on bare W(110)", "what_changes": "the inhibitor"}], "method": {"slab": "The slab was cut from the bulk crystal, with 4 atomic layers. The lowest 2 are held at the bulk's places. For this record DFT relaxed all but the 32 held atoms of the slab's 64 (W₆₄), in a periodic cell of 10.95 by 10.95 Å at 109° (1.13 nm²) that is 30 Å high.", "dft": "Plane-wave PAW DFT, with a cutoff of 540 eV (around which the plane waves fade out), a 3×3 mesh of k-points centred on Γ, Gaussian smearing of 0.2 eV and a dipole correction. Each gas is one molecule in a box, at the same cutoff. Structures were converged on r²SCAN+rVV10's own forces, to 0.03 eV/Å unless a doubt says otherwise, by our optimiser, in which a learned potential only chooses the next point. Each energy is then a single point with a search for lower electronic states, magnetic ones included. The values in optB88-vdW, rev-vdW-DF2 and RPBE are such single points on r²SCAN+rVV10's structures, and not those methods' own minima or saddles. RPBE has no dispersion term, so can put a state that dispersion binds, as it does a large adsorbed molecule, far too high. The values on a finer k-mesh are single points on the same structures.", "search_for_poses": "Poses of the whole molecule were proposed by the learned potential PET-MAD-S 1.6.0 and another learned potential, from 240 starts and by brief heating. DFT relaxed 7 of the lowest. The bound state is the lowest that stayed whole, of those and of the reactions' own starts, and a lower one may exist.", "search_for_reactions": "The sorts of reaction were chosen by rule, from the molecule's groups and the face's sites. Each was searched with the potential PET-MAD (PET-MAD-S 1.6, learned from r²SCAN without spin), with D3(BJ) added, from many docked starts at a few sites of each kind and from the lowest poses, by climbing from half-made bonds and by driving them. DFT followed the likeliest paths of the likeliest sorts, going by their tops and by how firmly their products are held. A product is its own path's, and a lower one may lie at another site. A saddle has a negative curvature in DFT, and was followed down on both sides. No barrier was searched for between the gas, the bound state and a path's own start. A lower path, or another reaction altogether, may exist.", "warnings": "The optimiser's points go through the program's interface for dynamics, which can warn of a trajectory's energy whenever the search jumps to an unrelated structure. A real change of electronic state at a given structure shows against its single point, and is then listed as a doubt.", "states": "All of these are r²SCAN+rVV10's, unless a key names another method. An atom's number is its place in the cell, and a bonded neighbour is any atom within about 1.3 times the sum of the covalent radii, which at a saddle can be a mere contact. Energies count from the surface before the step, with any arriving gas far away. An imaginary wavenumber is from DFT's curvature along a direction that the optimiser's model gave, so its size is a lower limit. Where a molecule has no bound empty level, its LUMO is a state of its box. A d band's centre is taken from 10 eV below the Fermi level to 5 eV above. The dipole is the whole cell's, and is positive where its positive end is on top. Positions are those of the molecule and the atoms that hold it, with the vacuum along +z."}, "known_errors": ["This method's transition states missed our check against measurements: r²SCAN+rVV10 put 18 of 19, mostly of small molecules on silicon and metals, lower against the gas than experiments do, and was off by 0.38 eV on average (76% of their mean size, or 3.7 decades in a rate at 250 °C), and rev-vdW-DF2 by 0.30 eV (59%). A second check judged r²SCAN+rVV10's mean errors by pass marks that we fixed beforehand. Its measurements are mostly of small molecules, and its desorptions mostly of weakly bound ones, near 200 K. The 55 free-energy barriers to desorption from metals were 22% off, mostly too high, which passes, but is no better than guessing one value for all (rev-vdW-DF2 was 30% off, mostly too low, and misses). Without Au and Ag r²SCAN+rVV10's error is 32%, which would miss. The 31 on bare oxides and graphite were 18% off, which passes (rev-vdW-DF2 was 29% off, and misses). The 20 prefactors of desorption were 1.5 decades off, mostly too high, which only just passes, but is no better than guessing one value for all. The 16 free-energy barriers to a first reaction on metals were 26% off, mostly too low, which misses (rev-vdW-DF2 was 26% off, mostly too low, and misses). The 14 free-energy barriers to a layer's decomposition on metals were 51% off, mostly too high, which misses, and is no better than guessing one value for all (rev-vdW-DF2 was 50% off, and misses). The worst was four times too high, in a perfect layer that left its fragments no free site, and 3 more layers gave no value. The 10 chances that a precursor reacts at a collision were 4.2 decades off, too high in 8, which misses, and is no better than guessing one value for all (rev-vdW-DF2 was 4.0 decades off, too high in 8, and misses). About half of those references are our estimates from the dose that saturates a face, whereas the calculation is for its best site. The 12 chances that H₂ or CH₄ reacts at a collision with a metal were 1.6 decades off, too high in 12, which passes (rev-vdW-DF2 was 1.0 decades off, too high in 10, and passes). The 43 full layers' densities were 27% off, which misses. On metals the outcome was right for 42 of 43 molecules that react on heating, and 18 of 27 that leave whole, which misses. Another 5 of its slowest cases hadn't ended. No rate was checked for a precursor of Mo, Ru or Hf, on a native oxide, or for any precursor on a layer.", "In r²SCAN+rVV10, 39 bound states moved by 0.02 eV on average (1% of the binding), and by 0.2 eV at most. The tops of 34 fastest reactions moved by 0.11 eV (11% of the barrier): four were lower by 0.1 to 0.5 eV, and three were higher, the worst by 0.8 and 1.2 eV. Once a slower reaction's top fell by 0.5 eV, which made it the fastest. Both searches share their potentials and their rules for sites, so they can miss the same path.", "Outside the rates, energies are electronic ones, extrapolated to no smearing, with no zero-point, thermal or entropy terms and no spin–orbit coupling. They hold for this slab and coverage, and the slab's size wasn't varied for this case.", "The face is one ideal slab, without steps, defects or impurities other than any that its description names, and it carries one such molecule in each cell.", "These are calculated steps on ideal slabs, and no forecast of whether or where a film grows, even where the methods agree. A rule that we built on such steps called 22 of 50 published cases of selective deposition rightly (44%), where always saying “no selectivity” gets 25."], "doubts": ["Some of these results are doubtful; see the notes after them."], "binding": {"value": {"quantity": "adsorption energy, which is negative where it binds. With its sign turned it's the barrier to desorption, if none lies in the way of adsorption", "eV": {"r²SCAN+rVV10": -2.2, "optB88-vdW": -1.8, "rev-vdW-DF2": -1.84, "RPBE": -0.03, "r²SCAN+rVV10 on a finer k-mesh": -2.14}, "agreement": "The slab's 3 methods with dispersion agree on the sign, and span 0.40 eV, or 18% of r²SCAN+rVV10's value."}, "relaxed_poses_above_the_lowest_in_r²SCAN+rVV10_eV": "0.00, 0.00, 0.02, 0.08, 0.11, 0.18, 0.21. These are the relaxations' own energies, before any search for a lower magnetic state.", "held_by": "2 bonds between its Si and the face's W and 4 bonds between its O and the face's W", "shortest_distances_Å": {"its Si to the face's W": 2.6, "its O to the face's W": 2.17}, "its_most_stretched_bond": "Si–O, by 23%", "states": {"the surface alone": {"bonded_neighbours_Å": {"W49": "10 W at 2.68 to 3.16", "W52": "10 W at 2.68 to 3.16"}, "bader_charges_e": {"W49": -0.06, "W52": -0.06}, "work_function_eV": 4.99, "d_band_centres_from_the_fermi_level_eV": {"W49": -0.2, "W52": -0.2}, "dipole_e_Å": 0.06}, "the free molecule": {"bonded_neighbours_Å": {"Si65": "O81 1.64, O79 1.64, O83 1.64, C69 1.85", "O79": "H80 0.96, Si65 1.64"}, "bader_charges_e": {"Si65": 3.23, "O79": -1.43}, "homo_lumo_gap_eV": {"r²SCAN+rVV10": 6.62}}, "the bound molecule": {"bonded_neighbours_Å": {"W49": "O79 2.35, Si65 2.60, 10 W at 2.71 to 3.23", "W52": "O79 2.17, 10 W at 2.69 to 3.20", "Si65": "O83 1.74, O81 1.76, O79 2.01, C69 1.88, W49 2.60, W61 2.75", "O79": "H80 0.97, Si65 2.01, W52 2.17, W49 2.35"}, "bader_charges_e": {"W49": 0.13, "W52": 0.21, "Si65": 2.21, "O79": -1.33, "sum over the atoms from the gas": -0.86}, "work_function_eV": 3.89, "dipole_e_Å": 0.74}}, "vibrations": {"method": "r²SCAN+rVV10, harmonic, with imaginary wavenumbers written as negative", "moving_atoms": "C4H12O3Si", "zero_point_energy_less_the_reactants_eV": 0.02, "wavenumbers_per_cm": [3751, 3709, 3654, 3079, 3066, 3046, 3023, 3009, 2996, 2993, 2967, 2824, 1484, 1480, 1471, 1439, 1436, 1394, 1376, 1318, 1313, 1268, 1209, 1202, 1075, 1061, 1040, 1001, 903, 883, 865, 833, 814, 755, 711, 698, 646, 633, 624, 579, 543, 475, 422, 412, 359, 318, 301, 276, 266, 253, 244, 225, 178, 148, 135, 132, 114, 92, 56, 18]}, "positions_Å": "W49 3.64 5.17 12.71; W52 4.61 2.57 12.70; W61 0.89 5.18 12.72; W64 1.78 2.53 12.70; Si65 2.42 4.53 14.91; C66 3.50 8.98 16.46; C67 2.82 7.64 16.26; C68 3.72 6.46 16.64; C69 3.01 5.10 16.60; H70 2.87 9.81 16.14; H71 3.76 9.14 17.51; H72 4.43 9.04 15.88; H73 2.51 7.54 15.21; H74 1.89 7.59 16.84; H75 4.59 6.46 15.96; H76 4.11 6.63 17.65; H77 3.67 4.33 17.01; H78 2.12 5.14 17.25; O79 4.22 3.75 14.48; H80 5.03 4.05 14.91; O81 0.77 5.15 14.92; H82 0.08 4.55 15.22; O83 1.89 2.88 14.96; H84 2.52 2.23 15.31"}, "reactions": [{"sort": "scission of its O–H bond", "equation": "Si(nBu)(OH)₃ → C₄H₁₁O₃Si* + H*, by O–H scission", "reacting_bonds": {"where_the_path's_search_began": "over one W atom", "bonds_to_break": ["O79–H80"], "pairs_that_the_search_drew_together": ["H80–W52", "O79–W52"]}, "outcome": "One saddle was found on the path. The product has a lower form, which a learned potential found and DFT relaxed, and the way to it wasn't calculated. The reaction energy is that form's.", "values": [{"quantity": "barrier, from the bound molecule to the highest saddle", "eV": {"optB88-vdW": 0.55, "rev-vdW-DF2": 0.61, "RPBE": 0.35, "r²SCAN+rVV10 on a finer k-mesh": 0.58}}, {"quantity": "energy of the highest saddle, from the reactants apart", "eV": {"optB88-vdW": -1.25, "rev-vdW-DF2": -1.23, "RPBE": 0.32, "r²SCAN+rVV10 on a finer k-mesh": -1.56}}, {"quantity": "reaction energy with all the products on the surface, from the reactants apart", "eV": {"r²SCAN+rVV10": -3.48, "optB88-vdW": -3.1, "rev-vdW-DF2": -3.02, "RPBE": -1.4, "r²SCAN+rVV10 on a finer k-mesh": -3.42}, "agreement": "The slab's 3 methods with dispersion agree on the sign, and span 0.46 eV, or 13% of r²SCAN+rVV10's value. RPBE, without dispersion, has the same sign as r²SCAN+rVV10."}], "states": [{"state": "the path's start", "is": "a minimum", "energy_eV": -1.74, "lengths_Å": {"O79–H80": 0.98, "H80–W52": 2.55, "O79–W52": 2.32}, "bonded_neighbours_Å": {"W52": "O79 2.32, 10 W at 2.71 to 3.19", "O79": "H80 0.98, Si65 1.65, W52 2.32", "H80": "O79 0.98"}, "bader_charges_e": {"W52": 0.16, "O79": -1.47, "H80": 0.61, "sum over the atoms from the gas": -0.06}, "work_function_eV": 3.34, "dipole_e_Å": 1.08, "other_bonds_since_the_reactants": "W51–O81 and W56–O83 formed"}, {"state": "the saddle", "is": "a saddle", "lengths_Å": {"O79–H80": 1.2, "H80–W52": 2.09, "O79–W52": 2.22}, "imaginary_wavenumber_per_cm": 1238, "bonded_neighbours_Å": {"W52": "H80 2.09, O79 2.22, 10 W at 2.70 to 3.19", "O79": "H80 1.20, Si65 1.62, W52 2.22", "H80": "O79 1.20, W52 2.09"}, "bader_charges_e": {"W52": 0.23, "O79": -1.46, "H80": 0.25, "sum over the atoms from the gas": -0.39}, "work_function_eV": 3.57, "dipole_e_Å": 0.94, "other_bonds_since_the_reactants": "W51–O81 and W56–O83 formed"}, {"state": "the path's end", "is": "a minimum", "energy_eV": -3.26, "lengths_Å": {"O79–H80": 2.81, "H80–W52": 2.95, "O79–W52": 1.96}, "bonded_neighbours_Å": {"W52": "O79 1.96, 10 W at 2.71 to 3.23", "O79": "Si65 1.59, W52 1.96", "H80": "W53 1.88, W49 1.89"}, "bader_charges_e": {"W52": 0.47, "O79": -1.47, "H80": -0.47, "sum over the atoms from the gas": -1.1}, "work_function_eV": 3.65, "dipole_e_Å": 0.89, "other_bonds_since_the_reactants": "W49–H80, W51–O81, W53–H80 and W56–O83 formed"}, {"state": "the settled product", "bonded_neighbours_Å": {"W52": "H80 2.04, O79 2.14, 10 W at 2.69 to 3.26", "O79": "Si65 1.64, W52 2.14, W51 2.14", "H80": "W49 1.92, W52 2.04, W53 2.08"}, "bader_charges_e": {"W52": 0.38, "O79": -1.5, "H80": -0.5}, "work_function_eV": 4.13, "dipole_e_Å": 0.59}], "positions_Å": {"the saddle": "W51 5.49 0.00 12.71; W52 4.53 2.60 12.67; W56 7.34 2.58 12.69; Si65 5.73 1.84 15.58; C66 2.47 2.57 17.37; C67 3.00 1.16 17.12; C68 4.33 0.86 17.83; C69 5.51 1.76 17.41; H70 1.51 2.71 16.88; H71 2.33 2.75 18.44; H72 3.14 3.33 16.98; H73 3.09 1.01 16.04; H74 2.26 0.43 17.46; H75 4.18 0.95 18.91; H76 4.60 -0.19 17.66; H77 5.36 2.78 17.77; H78 6.43 1.40 17.89; O79 4.69 2.86 14.87; H80 4.96 3.86 14.28; O81 5.56 0.29 14.97; H82 4.96 -0.33 15.39; O83 7.22 2.38 15.06; H84 8.04 1.91 15.27", "the settled product": "W49 3.65 5.15 12.65; W51 5.49 -0.02 12.71; W52 4.51 2.55 12.69; W53 6.41 5.19 12.64; W56 7.39 2.59 12.71; Si65 5.99 1.55 15.64; C66 2.09 2.14 16.36; C67 2.94 1.02 16.92; C68 4.11 1.51 17.78; C69 5.13 2.39 17.03; H70 1.21 1.74 15.84; H71 1.73 2.81 17.15; H72 2.64 2.75 15.63; H73 3.31 0.39 16.10; H74 2.32 0.36 17.54; H75 3.72 2.07 18.62; H76 4.64 0.64 18.20; H77 4.65 3.29 16.63; H78 5.90 2.74 17.73; O79 5.03 1.29 14.34; H80 4.94 4.25 13.75; O81 6.71 0.20 16.18; H82 7.02 -0.44 15.52; O83 7.11 2.61 14.93; H84 7.92 2.88 15.39"}}, {"sort": "scission of its Si–OH bond", "equation": "Si(nBu)(OH)₃ → Si(nBu)(OH)₂* + OH*", "reacting_bonds": {"where_the_path's_search_began": "over one W atom", "bonds_to_break": ["Si65–O79"], "pairs_that_the_search_drew_together": ["Si65–W49", "O79–W49"]}, "outcome": "One saddle was found on the path. The product has a lower form, which a learned potential found and DFT relaxed, and the way to it wasn't calculated. The reaction energy is that form's.", "values": [{"quantity": "barrier, from the bound molecule to the highest saddle", "eV": {"r²SCAN+rVV10": 0.19, "optB88-vdW": 0.17, "rev-vdW-DF2": 0.18, "RPBE": 0.19}}, {"quantity": "energy of the highest saddle, from the reactants apart", "eV": {"r²SCAN+rVV10": -2.02, "optB88-vdW": -1.63, "rev-vdW-DF2": -1.66, "RPBE": 0.15, "r²SCAN+rVV10 on a finer k-mesh": -1.95}, "agreement": "The slab's 3 methods with dispersion agree on the sign, and span 0.39 eV, or 19% of r²SCAN+rVV10's value. RPBE, without dispersion, has the opposite sign to r²SCAN+rVV10."}, {"quantity": "reaction energy with all the products on the surface, from the reactants apart", "eV": {"r²SCAN+rVV10": -2.78, "optB88-vdW": -2.34, "rev-vdW-DF2": -2.38, "RPBE": -0.61, "r²SCAN+rVV10 on a finer k-mesh": -2.73}, "agreement": "The slab's 3 methods with dispersion agree on the sign, and span 0.44 eV, or 16% of r²SCAN+rVV10's value. RPBE, without dispersion, has the same sign as r²SCAN+rVV10."}], "states": [{"state": "the saddle", "is": "a saddle", "energy_eV": -2.02, "lengths_Å": {"Si65–O79": 2.55, "Si65–W49": 2.57, "O79–W49": 2.22}, "imaginary_wavenumber_per_cm": 186, "bonded_neighbours_Å": {"W49": "O79 2.22, Si65 2.57, 10 W at 2.68 to 3.20", "Si65": "O81 1.71, O83 1.73, C69 1.88, W49 2.57, W61 2.73", "O79": "H80 0.97, W52 2.13, W49 2.22"}, "bader_charges_e": {"W49": 0.21, "Si65": 2.07, "O79": -1.28, "sum over the atoms from the gas": -0.98}, "work_function_eV": 3.79, "dipole_e_Å": 0.81, "other_bonds_since_the_reactants": "W52–O79, W61–Si65, W61–O81 and W64–O83 formed"}, {"state": "the settled product", "bonded_neighbours_Å": {"W49": "O79 2.12, 10 W at 2.66 to 3.18", "Si65": "O83 1.75, O81 1.76, C69 1.88, W61 2.49", "O79": "H80 0.96, W49 2.12, W52 2.23, W53 2.27"}, "bader_charges_e": {"W49": 0.21, "Si65": 1.92, "O79": -1.29}, "work_function_eV": 3.74, "dipole_e_Å": 0.83}]}, {"sort": "scission of one of its C–H bonds", "equation": "Si(nBu)(OH)₃ → C₄H₁₁O₃Si* + H*, by C–H scission", "reacting_bonds": {"where_the_path's_search_began": "at a C bonded to one C, two H and one Si, with the molecule's H brought to a W atom bonded to ten W, and its C to a W atom bonded to ten W", "bonds_to_break": ["C69–H77"], "pairs_that_the_search_drew_together": ["H77–W52", "C69–W64"]}, "outcome": "One saddle was found on the path. The product has a lower form, which a learned potential found and DFT relaxed, and the way to it wasn't calculated. The reaction energy is that form's.", "doubts": ["Some of these results are doubtful; see the notes after them."], "values": [{"quantity": "barrier, from the bound molecule to the highest saddle", "eV": {"r²SCAN+rVV10": 0.84, "optB88-vdW": 0.86, "rev-vdW-DF2": 0.84, "RPBE": 0.86, "r²SCAN+rVV10 on a finer k-mesh": 0.8}, "agreement": "The slab's 3 methods with dispersion span 0.02 eV, or 2% of r²SCAN+rVV10's value."}, {"quantity": "energy of the highest saddle, from the reactants apart", "eV": {"r²SCAN+rVV10": -1.36, "optB88-vdW": -0.95, "rev-vdW-DF2": -1.0, "RPBE": 0.83, "r²SCAN+rVV10 on a finer k-mesh": -1.34}, "agreement": "The slab's 3 methods with dispersion agree on the sign, and span 0.41 eV, or 30% of r²SCAN+rVV10's value. RPBE, without dispersion, has the opposite sign to r²SCAN+rVV10."}, {"quantity": "reaction energy with all the products on the surface, from the reactants apart", "eV": {"r²SCAN+rVV10": -2.39, "optB88-vdW": -1.95, "rev-vdW-DF2": -1.96, "RPBE": -0.08, "r²SCAN+rVV10 on a finer k-mesh": -2.36}, "agreement": "The slab's 3 methods with dispersion agree on the sign, and span 0.44 eV, or 18% of r²SCAN+rVV10's value. RPBE, without dispersion, has the same sign as r²SCAN+rVV10."}], "states": [{"state": "the saddle", "is": "a saddle", "energy_eV": -1.36, "lengths_Å": {"C69–H77": 1.47, "H77–W52": 1.82, "C69–W64": 3.95}, "imaginary_wavenumber_per_cm": 955, "bonded_neighbours_Å": {"W52": "H77 1.82, C69 2.52, 10 W at 2.72 to 3.21, Si65 3.17", "W64": "O79 2.21, 10 W at 2.73 to 3.20", "C69": "H78 1.09, C68 1.54, Si65 1.82, W52 2.52", "H77": "W52 1.82"}, "bader_charges_e": {"W52": 0.18, "W64": 0.21, "C69": -1.03, "H77": -0.17, "sum over the atoms from the gas": -0.49}, "work_function_eV": 3.48, "dipole_e_Å": 1.0, "other_bonds_since_the_reactants": "W49–O81, W52–Si65 and W64–O79 formed"}, {"state": "the settled product", "bonded_neighbours_Å": {"W52": "C69 2.26, 10 W at 2.72 to 3.22, Si65 3.18", "W64": "O79 2.23, 10 W at 2.73 to 3.20", "C69": "H78 1.10, C68 1.55, Si65 1.81, W52 2.26", "H77": "W51 1.91, W50 2.03, W55 2.06"}, "bader_charges_e": {"W52": 0.31, "C69": -1.2, "H77": -0.51}, "work_function_eV": 3.57, "dipole_e_Å": 0.94}], "notes_on_the_results": {"doubts": ["In the saddle the molecule comes within 3.0 Å of its periodic image, so the values are those of a crowded layer."]}}], "rates": {"about": "Rates are by transition-state theory, from each named method's energies on r²SCAN+rVV10's structures, with a value for each temperature. The spread is the range of the methods' logarithms. rev-vdW-DF2 and optB88-vdW are close kin, so their agreement shows little. Gases are ideal, with their translation, rigid rotation, symmetry number and spin. Calculated vibrations are r²SCAN+rVV10's harmonic ones, of the whole molecule and of the surface's light atoms that it engages. A small imaginary one counts as real, and any under 50 cm⁻¹ is raised to that. Estimated vibrations come from a rule of ours, which turns a gas's rigid motions into soft vibrations and is fitted to calculated ones, so their prefactors are only typical ones. On 919 calculated states, most of them outside that fit, it misses the free energy's thermal part by 12% on average (about 13-fold in a rate at 280 °C), and by far more with bulky ligands, so it's shifted to match a like calculated state where there is one. Every site is taken to cover 0.2 nm², to match the calculated one, to ignore its neighbours and to trap each molecule that strikes it while it's empty. Desorption follows from that by detailed balance. “At once” marks a constant over kT/h, about 10¹³ s⁻¹, where this theory fails and no spread is given. A reaction's rate is how fast an unreacted site is converted for good, if that were its only reaction. A product can fall back until its by-product leaves, or until a further step uses it up, which is assumed to take a second. Only the time that a site spends unreacted is counted, so a rate can exceed that step's. An H atom that splits off an arriving molecule on a metal is assumed not to return. The rate includes the wait for a molecule, so it can't exceed the collisions, and methods that all reach that limit may still differ on the barrier. Tunnelling, other conformers and a weakly bound molecule's free gliding are left out, so the spread isn't the whole error. These are single steps on an ideal face, and not rates of growth.", "celsius": [150, 250, 350, 450], "gas_pressure_Pa": 10, "log10_collisions_with_a_site_per_second": [4.3, 4.3, 4.3, 4.2], "the_whole_molecule": {"vibrations": "calculated", "entropy_of_adsorption_J_per_mol_K_at_250_C_and_1_bar": -244, "desorption": {"log10_prefactor_per_second_at_250_C": 20.8, "arrhenius_activation_energy_eV_at_250_C": {"r²SCAN+rVV10": 2.16, "rev-vdW-DF2": 1.79, "optB88-vdW": 1.76}, "log10_rate_constant_per_second": {"r²SCAN+rVV10": [-4.9, 0.0, 3.4, 5.7], "rev-vdW-DF2": [-0.6, 3.6, 6.3, 8.3], "optB88-vdW": [-0.1, 3.9, 6.6, 8.5], "spread": [4.8, 3.9, 3.2, 2.8]}}, "log10_share_of_sites_taken_if_it_did_not_react": {"r²SCAN+rVV10": [0.0, 0.0, -0.1, -1.5], "rev-vdW-DF2": [0.0, -0.1, -2.1, -4.1], "optB88-vdW": [0.0, -0.1, -2.3, -4.3], "spread": [0.0, 0.1, 2.2, 2.8]}}, "reactions": [{"equation": "Si(nBu)(OH)₃ → C₄H₁₁O₃Si* + H*, by O–H scission", "vibrations": "calculated and estimated", "over_its_transition_state_from_the_bound_molecule": {"log10_prefactor_per_second_at_250_C": 13.4, "arrhenius_activation_energy_eV_at_250_C": {"r²SCAN+rVV10": 0.56, "rev-vdW-DF2": 0.53, "optB88-vdW": 0.47}, "log10_rate_constant_per_second": {"rev-vdW-DF2": [7.1, 8.3, 9.2, 9.8], "optB88-vdW": [7.8, 10.2]}}, "log10_reverse_rate_constant_per_second": {"rev-vdW-DF2": [-8.0, -4.0, -1.3, 0.7], "optB88-vdW": [-8.7, -4.6, -1.8, 0.3]}, "log10_chance_that_a_colliding_molecule_reacts_before_it_leaves": {"r²SCAN+rVV10": [0.0, 0.0, 0.0, 0.0], "rev-vdW-DF2": [0.0, 0.0, 0.0, 0.0], "optB88-vdW": [0.0, 0.0, 0.0, 0.0], "spread": [0.0, 0.0, 0.0, 0.0]}, "log10_rate_per_site_per_second_if_it_were_the_only_reaction": {"r²SCAN+rVV10": [4.3, 4.3, 4.3, 4.2], "rev-vdW-DF2": [4.3, 4.3, 4.3, 4.2], "optB88-vdW": [4.3, 4.3, 4.3, 4.2], "spread": [0.0, 0.0, 0.0, 0.0]}}, {"equation": "Si(nBu)(OH)₃ → Si(nBu)(OH)₂* + OH*", "note": "By r²SCAN+rVV10 at 450 °C its product mostly falls back, so its rate rests on the assumed further step, and would be higher if that is quicker, as when its parts move apart on the metal or one of them desorbs.", "vibrations": "calculated", "over_its_transition_state_from_the_bound_molecule": {"log10_prefactor_per_second_at_250_C": 13.4, "arrhenius_activation_energy_eV_at_250_C": {"r²SCAN+rVV10": 0.16, "rev-vdW-DF2": 0.16, "optB88-vdW": 0.15}, "log10_rate_constant_per_second": {"r²SCAN+rVV10": [11.5, 11.9, 12.1, 12.3], "rev-vdW-DF2": [11.5, 11.9, 12.1, 12.3], "optB88-vdW": [11.6, 12.0, 12.2, 12.4], "spread": [0.1, 0.1, 0.1, 0.1]}}, "log10_reverse_rate_constant_per_second": {"r²SCAN+rVV10": [4.0, 5.7, 6.9, 7.8], "rev-vdW-DF2": [4.5, 6.1, 7.2, 8.0], "optB88-vdW": [4.6, 6.2, 7.3]}, "log10_rate_of_first_reaching_its_product_per_site_per_second": {"r²SCAN+rVV10": [4.3, 4.3, 4.3, 4.2], "rev-vdW-DF2": [4.3, 4.3, 4.3, 4.2], "optB88-vdW": [4.3, 4.3, 4.3, 4.2], "spread": [0.0, 0.0, 0.0, 0.0]}, "log10_rate_per_site_per_second_if_it_were_the_only_reaction": {"r²SCAN+rVV10": [4.3, 4.3, 4.2, 3.0], "rev-vdW-DF2": [4.3, 4.3, 2.8], "optB88-vdW": [4.3, 4.3, 2.5, 0.0]}}, {"equation": "Si(nBu)(OH)₃ → C₄H₁₁O₃Si* + H*, by C–H scission", "note": "By r²SCAN+rVV10 at 150 °C its H could return within a second, so its rate holds only if that H is carried off.", "vibrations": "calculated and estimated", "over_its_transition_state_from_the_bound_molecule": {"log10_prefactor_per_second_at_250_C": 13.4, "log10_rate_constant_per_second": {"r²SCAN+rVV10": [4.3, 6.1, 7.2], "rev-vdW-DF2": [4.3, 6.1, 7.2], "optB88-vdW": [4.2, 5.9, 7.1, 8.0]}}, "log10_rate_per_site_per_second_if_it_were_the_only_reaction": {"r²SCAN+rVV10": [4.0, 4.3, 4.3, 4.2], "rev-vdW-DF2": [4.0, 4.3, 4.2, 3.8], "optB88-vdW": [3.9, 4.3, 4.1, 3.6], "spread": [0.1, 0.0, 0.6]}}]}, "notes_on_the_results": {"doubts": ["The bound molecule has a bond far longer than in the gas (Si–O, by 23%), so it's only loosely called whole."]}, "run_times": ["placing of the adsorbate's starts, by geometry alone: 5 s on 4 vCPUs (Intel Xeon).", "relaxations with a learned potential, and not DFT, 2 runs (84 atoms): 1 to 16 s each on one shared H100.", "anneals by molecular dynamics, and relaxations with a learned potential, and not DFT, 4 runs (84 atoms): 20 to 79 s each on one shared H100.", "search for poses with the learned potential PET-MAD-S 1.6.0 and D3 (84 atoms): 766 s on 16 vCPUs (Intel Xeon).", "r²SCAN+rVV10 relaxation, with the learned potential PET-MAD choosing the steps, 11 runs (64 to 84 atoms): 113 to 579 s each on 16 vCPUs (AMD EPYC, Intel Xeon).", "r²SCAN+rVV10 single point, with a search for lower electronic states, 15 runs (64 to 84 atoms): 609 to 2,584 s each on 16 vCPUs (AMD EPYC, Intel Xeon).", "r²SCAN+rVV10 relaxation of a molecule in the DFT code, with the learned potential PET-MAD choosing the steps (20 atoms): 67 s on 8 vCPUs (AMD EPYC).", "r²SCAN+rVV10 single point of a molecule in the DFT code, with a search for lower electronic states, 2 runs (20 atoms): 35 to 62 s each on 8 vCPUs (AMD EPYC).", "search for the step's paths with the learned potential PET-MAD and D3(BJ), 3 runs (84 atoms): 969 to 1,656 s each on 32 vCPUs (AMD EPYC, Intel Xeon).", "r²SCAN+rVV10 search for saddles and their ends in the DFT code, with the learned potential PET-MAD choosing the steps, 3 runs (84 atoms): 1,458 to 2,898 s each on 32 vCPUs (AMD EPYC).", "rev-vdW-DF2 single point, with a search for lower electronic states, 4 runs (64 to 84 atoms): 283 to 508 s each on 16 vCPUs (AMD EPYC, Intel Xeon).", "optB88-vdW single point, with a search for lower electronic states, 4 runs (64 to 84 atoms): 360 to 1,805 s each on 16 vCPUs (AMD EPYC, Intel Xeon).", "RPBE single point, with a search for lower electronic states, 4 runs (64 to 84 atoms): 290 to 1,555 s each on 16 vCPUs (AMD EPYC, Intel Xeon).", "r²SCAN+rVV10 single point, with a search for lower electronic states, 4 runs (64 to 84 atoms): 942 to 2,074 s each on 60 vCPUs (Intel Xeon).", "rev-vdW-DF2 single point of a molecule in the DFT code, with a search for lower electronic states (20 atoms): 23 s on 8 vCPUs (AMD EPYC).", "optB88-vdW single point of a molecule in the DFT code, with a search for lower electronic states (20 atoms): 107 s on 8 vCPUs (Intel Xeon).", "RPBE single point of a molecule in the DFT code, with a search for lower electronic states (20 atoms): 63 s on 8 vCPUs (Intel Xeon).", "rev-vdW-DF2 single points on 3 structures in the DFT code, with a search for lower electronic states, 3 runs (84 atoms): 1,062 to 1,262 s each on 16 vCPUs (AMD EPYC).", "optB88-vdW single points on 3 structures in the DFT code, with a search for lower electronic states, 3 runs (84 atoms): 1,131 to 1,251 s each on 16 vCPUs (AMD EPYC).", "RPBE single points on 3 structures in the DFT code, with a search for lower electronic states, 3 runs (84 atoms): 1,019 to 4,063 s each on 16 vCPUs (AMD EPYC, Intel Xeon).", "r²SCAN+rVV10 single points on 3 structures in the DFT code, with a search for lower electronic states, 3 runs (84 atoms): 1,678 to 5,845 s each on 60 vCPUs (AMD EPYC, Intel Xeon).", "r²SCAN+rVV10 force constants by finite differences in the DFT code, 12 runs (84 atoms): 1,556 to 5,949 s each on 16 vCPUs (AMD EPYC, Intel Xeon).", "r²SCAN+rVV10 force constants by finite differences in the DFT code (20 atoms): 806 s on 8 vCPUs (AMD EPYC)."]}